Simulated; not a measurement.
{"film": "amorphous Sn–Zn oxide (Sn:Zn = 2:1)", "defect": "an oxygen vacancy", "series": "Oxygen vacancies in amorphous Sn–Zn oxide (Sn:Zn = 2:1), from site to site", "method": "Plane-wave PAW DFT in our DFT code, at the one k-point (¼, ¼, ¼) and at the film's own fixed lattice. r²SCAN found the structures, with the middle of a smooth cutoff at 330 eV in the searches and then at 540 eV. HSE06, DD-PBE0 and HISS are single points at those structures, at 510 eV. DD-PBE0 has 1/ε∞ = 0.261 of exact exchange, by the film's calculated ε∞, and HISS is a double range-separated hybrid. An even number of electrons was relaxed without spin, and then tested for a lower magnetic state in r²SCAN, but in the hybrids only at saddles with a narrow gap. \"HSE06, relaxed\" is no single point, but has each structure converged again in HSE06. At each charge DFT relaxed starting structures about the site, and for a full shell that stayed there a learned potential proposed more. The lowest form at the site was taken, which needn't be the lowest in the cell. Where hops were searched, it then settled, step by step, into any lower minimum that it reaches with its electrons kept, either over less than 0.2 eV or, if that minimum is no hop away, by a way no higher than its lowest hop. Values are for the settled form unless they say otherwise. A vacancy lies at that O site of the perfect film which is left over when all O are matched to those by the least movement, so it can move while trapped electrons stay on some of the same metals. An ionised one often settles at another site, and its main level then includes that move. Annealing, which wasn't done, would let an ionised one find lower sites and the glass close up further about it, and so raise its levels. Where no other start held two electrons, some moved metals or an O by 1 to 3 Å to make room for them, and how fast such a form arises is unknown. A formation energy has the Fermi level at the conduction edge, counts O from ½O₂ and H from ½H₂ at rest, and has Kumagai and Oba's correction for a charge's images. A level (q/q′) is the Fermi level at which those charges tie. Levels are counted from the same method's conduction edge in the perfect cell, with its atoms at rest, so a negative one is in the gap and a positive one in the band. That edge is at Γ, from a 2×2×2 mesh. Electrons that spread over more than a quarter of the atoms are the band's, and give no value. Atoms' shares and charges, lengths and harmonic wavenumbers are r²SCAN's. A free energy adds the ideal gas and three modes for each atom that comes or goes, and no other change in the film's vibrations or edges. To see whether the glass itself had relaxed, each full shell's form was undone, with any missing O put back in the best of up to 25 holes. A form one hop away wasn't, and may include such a gain. It's the end of one of the lowest few hops, and others may end lower. A metal counts as bonded to O and to H within 2.6 and 2.35 Å for Sn and 2.5 and 2.25 Å for Zn. A bond to O is broken or made if it passes that by 0.15 Å on both sides. Coordinates are in Å from the O, the vacant site, the H or the middle of two H.", "film's_making": "The film is modelled by 6 cubic and periodic cells of 152 atoms, with no surface and no hydrogen of their own. They're fully oxidised (Sn at +4, Zn at +2), so no cation dopes them, and they have no carriers. A learned potential cooled each from a melt, at 30 K/ps from 1,900 to 700 K, at no pressure. Its cations began mixed at random, and cells so small can't show whether they would separate. r²SCAN relaxed the cells to zero pressure, though a cube keeps a shear stress, mostly of 1 to 2 GPa, and aged them: it put a vacancy (neutral, and +2) or a proton at each O, or a hydride beside each metal atom, relaxed, undid that and relaxed again, and kept forms that were over 0.04 eV lower with no O–O or metal–metal bond. A wider search can still find lower ones. A sputtered or ALD film isn't made so, and its structure may differ.", "known_errors": "A random sample of defects was repeated, across some tens of amorphous oxides of In or Sn with various other cations. At the same structures, 34 r²SCAN levels differed in VASP by 0.03 eV, and 70 formation energies by 0.05 (root mean squares; 2 and 4% of the gap). From each method's conduction edge, 136 levels lay on average 0.53 eV higher in r²SCAN than in the RPA with G₀W₀'s edge, and 0.38 higher in HSE06 (20 and 14% of G₀W₀'s gap). DD-PBE0's and HISS's differed from the RPA's by 2 and 4% of it (root mean squares), though their gaps are 19 and 23% wider. None of those was a one-electron level, or that of a hydroxyl's own search. The following tests are of the same methods in amorphous In–Ga–Zn oxides, and not in this film. At 34 sites r²SCAN's search was repeated with twice the effort and another seed. Of their 60 forms, 49 kept their energy within 0.05 eV. Seven came out lower, by up to 0.4 eV (about 30% of r²SCAN's gap), and four higher, by up to 0.75. Forms in five compositions were relaxed again in cells eight times as large, in r²SCAN at the lower cutoff and with no new search. Some bare vacancies then gave their electrons to the band, and fell by 0.4 to 1.5 eV (30% of r²SCAN's gap or more), so the small cell can hold forms that a film wouldn't. They were all three neutral ones whose filled level lay within 0.3 eV of the conduction edge, three of 13 from there to 0.7, and seven of nine at +1 within 0.6, but none of 13 deeper forms. With electrons kept at the defect, 39 levels moved by 0.05 eV (root mean square; 4% of that gap), and 81 formation energies by 0.06, but 20 others, in which more than five atoms move over 0.5 Å, by 0.18 (15%). Where the ionised vacancy barely stays at its site, how far it settles depends on the search. ", "lab_check": "Nothing that this method gives for defects in this film has been checked against measurements. Against six measured amorphous oxides with Sn or Mg, HSE06's gaps were on average 31% too narrow, and HISS's and DD-PBE0's 12 and 15% off (root mean squares). What follows is of the same method in oxides of In, Ga and Zn alone. We found no measured thermodynamic level or formation energy of this defect in an amorphous film, so those and their trends with composition are unchecked. In crystalline ZnO, each method makes the vacancy deep, with no stable +1 charge, as is observed. Its filled level's depth there was 32% (1.0 eV) less than its absorption peak's energy in HSE06, which misses our bar of 0.8 eV, and 9 to 11% less in DD-PBE0 and HISS. With no bar set, 53 neutral vacancies' filled levels in amorphous InGaZnO₄ were compared with the mean optical depths of states in two sorts of transistor, which were put down to vacancies only by comparison with DFT. On average HSE06's were 17 and 31% too shallow, DD-PBE0's 36 and 13% too deep, and HISS's within 15%. HSE06's gap of amorphous InGaZnO₄ is 21% under measured ones, and DD-PBE0's and HISS's are 8 to 9% over.", "cell": {"atoms": "Sn38 Zn19 O95", "side_Å": 12.4, "film's_density_g/cm³": 6.33}, "site": "cell 5, site 134 (Sn3), an O that was chosen at random, apart from its cell's others", "that_O_in_the_perfect_film": {"its_metals_(and_how_many_O_each_has)": "Sn at 2.06 Å (5 O), Sn at 2.12 Å (6 O), Sn at 2.20 Å (6 O)", "Bader_charge_e": -1.31, "electron's_potential_energy_over_the_mean_at_O_eV": -0.25, "atoms_within_3.5_Å_xyz": "O 0.00 0.00 0.00; Sn 1.33 0.92 1.27; Sn 0.33 1.20 -1.71; Sn -1.52 -1.58 0.15; O 1.73 2.02 -0.40; O -2.72 0.01 -0.22; Zn -2.14 1.77 0.46; O -1.14 2.46 -1.04; O -0.50 -2.53 -1.38; O 0.03 1.29 2.64; O 2.09 0.12 -2.19; O -0.74 -0.07 -2.95; O -2.09 -1.15 2.07; O 2.61 -0.52 1.70; O 2.10 -2.46 -0.16; O -0.70 -3.12 1.23; Zn -2.71 -0.03 -2.17"}, "cell's_gap_eV": {"r²SCAN": 1.01, "HSE06": 2.07, "DD-PBE0": 2.88, "HISS": 3.04, "HSE06, relaxed": 2.13}, "calculated_static_permittivity_in_the_correction": 14.4, "charges": [{"charge": "+2", "starting_structures": "29, of which 5 went to another place or bonding", "film's_change": {"furthest_move": "Zn by 0.77 Å", "move_over_0.5_Å": "1 Zn", "bonds_broken": "1 Zn–O", "bonds_made": "1 Zn–O"}, "atoms_within_3.5_Å_xyz": "Sn 1.66 1.13 1.45; O -2.51 0.02 -0.25; Sn 0.57 1.50 -2.01; O 1.63 2.00 -0.32; Sn -1.85 -1.82 0.17; O 0.06 1.08 2.50; O -0.51 -2.38 -1.26; Zn -2.04 1.84 0.41; O -1.04 2.40 -1.15; O 2.12 0.13 -2.06; O -0.60 0.09 -3.00; O 2.68 -0.52 1.67; O 2.10 -2.43 -0.17; O -2.23 -1.22 2.06; Zn -2.48 0.00 -2.20", "formation_energy_eV": {"r²SCAN": 3.89, "HSE06": 3.95, "DD-PBE0": 4.67, "HISS": 5.05, "HSE06, relaxed": 4.04}, "of_which_the_images'_correction_in_r²SCAN_eV": 0.39, "a_lower_form_one_hop_away": {"hop": "the vacancy moves", "barrier_in_r²SCAN_eV": 0.23, "formation_energy_eV": {"r²SCAN": 1.94, "HSE06": 2.05, "DD-PBE0": 2.77, "HISS": 3.11, "HSE06, relaxed": 2.14}}}, {"charge": "+1", "starting_structures": "6, of which 1 gave electrons to the conduction band", "trapped_electrons": {"of_the_highest_filled_level": "Sn with 4 O has 29% (and gains 0.52 e)"}, "film's_change": {"furthest_move": "Sn by 0.49 Å", "bonds_broken": "1 Zn–O", "bonds_made": "1 Zn–O"}, "trapped_electrons'_Kohn–Sham_level_eV": {"r²SCAN": -0.57, "HSE06": -1.09, "DD-PBE0": -1.83, "HISS": -1.65, "HSE06, relaxed": -1.1}, "formation_energy_eV": {"r²SCAN": 4.04, "HSE06": 4.01, "DD-PBE0": 4.4, "HISS": 4.78, "HSE06, relaxed": 4.07}, "of_which_the_images'_correction_in_r²SCAN_eV": 0.11}, {"charge": "0", "starting_structures": "36", "trapped_electrons": {"of_the_highest_filled_level": "Sn with 3 O has 23% (and gains 0.97 e)"}, "film's_change": {"furthest_move": "Sn by 1.10 Å", "move_over_0.5_Å": "2 Sn and 2 O", "bonds_broken": "2 Sn–O and 2 Zn–O", "bonds_made": "1 Sn–O and 2 Zn–O"}, "atoms_within_3.5_Å_xyz": "Sn 0.74 0.09 0.98; O 1.47 1.82 0.08; Sn -1.67 -1.71 0.17; O -2.58 0.07 -0.25; O -0.15 1.04 2.53; Zn -2.08 1.91 0.27; O -0.53 -2.52 -1.35; Sn 0.87 2.17 -1.82; O 2.13 0.33 -2.05; O -1.00 2.64 -1.16; O -0.60 0.07 -3.00; O 2.50 -0.49 1.80; O 2.06 -2.44 -0.16; Zn -2.39 0.04 -2.19; O -2.25 -1.20 2.06", "trapped_electrons'_Kohn–Sham_level_eV": {"r²SCAN": -1.05, "HSE06": -1.72, "DD-PBE0": -2.48, "HISS": -2.36, "HSE06, relaxed": -1.73}, "formation_energy_eV": {"r²SCAN": 3.63, "HSE06": 3.37, "DD-PBE0": 3.39, "HISS": 3.7, "HSE06, relaxed": 3.36}}], "level_(+2/0)_from_the_conduction_edge_eV": {"r²SCAN": -0.13, "HSE06": -0.29, "DD-PBE0": -0.64, "HISS": -0.67, "HSE06, relaxed": -0.34}, "that_level_with_the_lower_forms_one_hop_away_eV": {"r²SCAN": 0.85, "HSE06": 0.66, "DD-PBE0": 0.31, "HISS": 0.3, "HSE06, relaxed": 0.61}, "stable_charge_at_the_conduction_edge,_before_any_hop": {"r²SCAN": "0", "HSE06": "0", "DD-PBE0": "0", "HISS": "0", "HSE06, relaxed": "0"}, "those_methods_agree_on_it": true, "levels_with_every_charge_at_the_chosen_site_eV": {"(+2/+1)": {"r²SCAN": 0.15, "HSE06": 0.07, "DD-PBE0": -0.28, "HISS": -0.26, "HSE06, relaxed": 0.03}, "(+1/0)": {"r²SCAN": -0.41, "HSE06": -0.65, "DD-PBE0": -1.0, "HISS": -1.08, "HSE06, relaxed": -0.71}}, "correlation_energy_U_there,_the_second_electron's_level_less_the_first's_eV": {"r²SCAN": -0.56, "HSE06": -0.71, "DD-PBE0": -0.73, "HISS": -0.82, "HSE06, relaxed": -0.74}, "notes": ["At charge +1, in r²SCAN, the highest filled level lies over the conduction edge or within 0.6 eV of it, so in a larger cell the band may take its electrons.", "In r²SCAN, HSE06, DD-PBE0, HISS and relaxed HSE06, the other charge is the stable one after that hop."], "note_on_the_runs": "A run of rough relaxations has up to four, with the time of all and the steps of the longest.", "run_times": ["rough r²SCAN relaxations of a search, in our DFT code, 32 runs (151 to 152 atoms): 66 to 1,530 s each on 4 vCPUs (AMD EPYC, AMD EPYC 9755, Intel Xeon).", "relaxations with a learned potential, and not DFT, 2 runs (151 atoms): 5 to 6 s each on one shared H100.", "r²SCAN relaxation and single point, in our DFT code, 4 runs (151 to 152 atoms): 212 to 445 s each on 8 vCPUs (AMD EPYC, AMD EPYC 9755).", "single points in HSE06, DD-PBE0, HISS, with the search for lower states, in our DFT code, 4 runs (151 to 152 atoms): 36 to 124 s each on one H100.", "HSE06 relaxation and single point, in our DFT code, 4 runs (151 to 152 atoms): 19 to 57 s each on one H100.", "the molecule O₂ in each method, in our DFT code (2 atoms): 289 s on 8 vCPUs (AMD EPYC 9755).", "r²SCAN force constants by finite differences, in our DFT code (152 atoms): 220 s on 8 vCPUs (AMD EPYC 9755).", "single points in r²SCAN, HSE06, DD-PBE0, HISS, with the search for lower states, in our DFT code (152 atoms): 100 s on one H100.", "single points in HSE06, with the search for lower states, in our DFT code (152 atoms): 33 s on one H100."]}